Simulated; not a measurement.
{"material": "amorphous Si₉₅H₅ at 2.381 g/cm³", "nominal_atomic_percent": {"H": 5.0, "Si": 95.0}, "how_its_cells_were_made": "Learned potentials (NEPs) cooled 6 melts of about 104 atoms (starting temperature 1900 to 2200 K) at 4.2 to 280 K/ps, at the stated density. Of several coolings of each, the amorphous one of lowest energy was annealed by the learned potential PET-MAD. The amorphous ones were 5 from NEP89 and 1 from the NEP fitted to PBEsol. VASP, in r²SCAN+rVV10 without spin, then relaxed each glass's atoms at 0 K. Springs hindered gas molecules from forming while it was hot. The density is an input. So fast a quench leaves far more dangling bonds than a real film has, and the composition may really crystallise or unmix.", "cells": 6, "density": {"method": "It's an input.", "g_per_cm3": 2.38}, "pressure": {"method": "The static pressure at that density, in r²SCAN+rVV10 by our DFT code.", "known_error": "It was within 1.5 GPa of VASP's in 19 films. It depends on the quench, and isn't a prediction of a deposited film's stress.", "gpa": 3.1}, "thermal_conductivity": {"method": "Calculated by the harmonic theory of Allen and Feldman, in r²SCAN+rVV10 without spin, by our plane-wave PAW DFT code. That relaxed each cell's atoms again at its volume, to 0.003 eV/Å, and found its force constants by perturbation theory, at 500 eV and the k-point (¼, ¼, ¼). They were interpolated to 4×4×4 wavevectors, with the long-ranged forces of the Born charges. Those forces are left out in cells 1, 2, 3, 4 and 6, where the filled and empty levels at that k-point, which may be a defect's, lie within 0.5 eV, and the levels there are smeared by 0.05 eV. A mode's diffusivity sums its couplings to the others by the heat flux, and we gave that sum's delta function a Gaussian's standard deviation of 1.1 to 1.2 meV, which is four spacings of the lower half of the modes. The modes have Bose–Einstein statistics, and the structure is frozen at every temperature. Anharmonicity, the long free paths of sound waves, any electrons' heat and a film's interfaces are left out.", "known_error": "It failed its check, and can read far too low. For 17 films of silicon nitride, silicon and carbon at room temperature, it gave a median 0.7 of the measured value, and 0.4 to 1.0 for eight in ten. It told them apart no better than one constant does. Hydrogenated silicon came out at a third of the measured value, and a bulk diamond-like carbon at under a tenth. Three carbon films read 0.8 to 1.5 at room temperature, and 0.4 to 0.9 at 100 K.", "numerical_tests": "In tests on ten networks' cells, more k-points moved the value at 300 K by 1% or less, and the Born charges' forces by up to 3%. Twice the atoms raised silicon's by 11%. VASP's force constants, with our own sum, agreed within about 1% in one cell.", "cautions": ["Some of these results are doubtful; see the notes after them."], "at_300_k_w_per_m_k": 0.774, "its_standard_error_over_the_cells": 0.02, "by_cell_at_300_k_w_per_m_k": {"1": 0.733, "2": 0.744, "3": 0.848, "4": 0.728, "5": 0.781, "6": 0.808}, "thermal_diffusivity_at_300_k_mm2_per_s": 0.445, "by_temperature_w_per_m_k": {"100 K": 0.463, "150 K": 0.609, "200 K": 0.692, "250 K": 0.742, "300 K": 0.774, "400 K": 0.808, "500 K": 0.826, "600 K": 0.836}, "notes_on_the_results": {"cautions": ["In cells 3, 4, 5 and 6, halving or doubling the Gaussian changes the value at 300 K by 10 to 14%.", "In every cell, halving or doubling the Gaussian changes the value at 100 K by 11 to 21%."]}}, "minimum_thermal_conductivity": {"method": "Cahill and Pohl's formula, for comparison, with the speeds of sound from Voigt's averages of VASP's r²SCAN+rVV10 elastic constants. For those a learned potential proposed how the ions follow a strain.", "known_error": "For 17 films, the value at 300 K was a median 0.75 of the measured one, and 0.55 to 1.5 for eight in ten. It told them apart no better than one constant does.", "longitudinal_and_transverse_speeds_km_per_s": [7.8, 4.41], "at_300_k_w_per_m_k": 1.1, "at_high_temperature_w_per_m_k": 1.3}, "thermodynamics": {"method": "Our harmonic sums over the same r²SCAN+rVV10 modes of our DFT code, at constant volume.", "known_error": "They weren't checked against measurements. They leave out anharmonicity, expansion, the glass transition and the configurational entropy.", "heat_capacity_j_per_g_k": {"100 K": 0.295, "150 K": 0.458, "200 K": 0.583, "250 K": 0.67, "300 K": 0.73, "400 K": 0.803, "500 K": 0.842, "600 K": 0.866}, "vibrational_entropy_at_300_k_j_per_k_and_mole_of_atoms": 19.9, "zero_point_energy_mev_per_atom": 66.6}, "vibrations": {"method": "Our sums over the same harmonic r²SCAN+rVV10 modes and Allen–Feldman diffusivities of our DFT code, with the cells pooled. A participation ratio is 1 where all atoms share a mode's energy equally.", "known_error": "They weren't checked against measurements. In four cells of various glasses, VASP's wavenumbers agreed within about 5 cm⁻¹ (root mean square). So small a cell describes the lowest band poorly, and overstates a localised mode's participation ratio.", "columns": ["per cent of the modes", "their mean diffusivity in mm²/s", "per cent of the conductivity at 300 K", "their mean participation ratio at Γ", "per cent of the infrared intensity at Γ, by the Born charges of cell 5"], "by_wavenumber_per_cm": {"0 to 100": [4.8, 1.332, 18.3, 0.49, 0.1], "100 to 200": [28.2, 0.553, 43.0, 0.55, 4.0], "200 to 300": [8.9, 0.834, 19.0, 0.46, 4.0], "300 to 400": [15.2, 0.343, 11.9, 0.45, 5.1], "400 to 500": [25.9, 0.131, 6.8, 0.37, 8.9], "500 to 600": [13.1, 0.044, 1.0, 0.17, 16.8], "600 to 700": [1.7, 0.004, 0.0, 0.02, 29.8], "700 to 800": [0.3, 0.0, 0.0, 0.02, 0.5], "800 to 900": [0.2, 0.0, 0.0, 0.02, 0.0], "900 to 1000": [0.1, 0.0, 0.0, 0.01, 0.0], "1100 to 1200": [0.1, 0.0, 0.0, 0.01, 0.0], "1300 to 1400": [0.1, 0.0, 0.0, 0.01, 0.0], "1600 to 1700": [0.1, 0.0, 0.0, 0.01, 0.0], "1800 to 1900": [0.1, 0.0, 0.0, 0.01, 0.0], "1900 to 2000": [0.1, 0.0, 0.0, 0.01, 0.0], "2000 to 2100": [0.6, 0.001, 0.0, 0.01, 0.0], "2100 to 2200": [0.7, 0.0, 0.0, 0.01, 28.9], "2200 to 2300": [0.1, 0.0, 0.0, 0.01, 1.8]}}, "run_times": ["r²SCAN+rVV10 relaxation, perturbation theory and Allen–Feldman sums in our DFT code, 5 runs (101 to 106 atoms): 1,191 to 2,536 s each on 16 vCPUs (AMD EPYC, Intel Xeon).", "r²SCAN+rVV10 relaxation, perturbation theory with a field and Allen–Feldman sums in our DFT code (105 atoms): 1,768 s on 16 vCPUs (AMD EPYC)."]}